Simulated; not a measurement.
{"formula": "ZnInAlTe4", "space_group": "I-4", "property": "Raman spectrum", "method": {"name": "harmonic modes at Γ, from force constants by displacements in r²SCAN+rVV10, and Born charges and Raman tensors by perturbation theory in r²SCAN, with Placzek's formula for a powder's areas at 532 nm and 300 K, off resonance", "program": "The DFT code, with our own scripts for the modes, their symmetries and their areas", "known_error": "In our tests on 40 insulators, half of 110 measured Raman lines were met within 1.4%, and nine in ten within 7%; the line of largest area was the one that is measured strongest in 8 of 10 crystals (whose spectra we took from memory), and no efficiency was set against a measured one."}, "notes": ["Strongest means of largest area. Widths aren't calculated, and a narrow line may stand taller.", "Only a few kinds of bond are examined in naming a mode's motion, so it may also stretch others.", "Stability away from Γ wasn't calculated.", "The values leave out spin–orbit coupling.", "The remaining notes are on the crystal's structure and ground state.", "The gap in r²SCAN+rVV10 is typically 20 to 30% too narrow, by our tests.", "With spin–orbit coupling a gap in r²SCAN+rVV10 is usually too narrow, so it needn't be nearer the real one than the gap without."], "caution": "Some of these results are doubtful; see the notes after them.", "structure": {"cell": {"a": 6.145, "c": 11.891}, "sites": [["Zn", "2a", 0, 0, 0], ["In", "2b", 0, 0, 0.5], ["Al", "2c", 0, 0.5, 0.25], ["Te", "8g", 0.2279, 0.2502, 0.8618]], "relaxed_in": "r²SCAN+rVV10", "starting_structure": "a calculated one, made by putting other elements into a structure from the Materials Project or the Crystallography Open Database and relaxing it with the learned potential PET-OMat"}, "values": {"lines_allowed_by_symmetry": 13, "strongest_line_cm-1": 103, "strongest_line_percent_of_area": 34, "strongest_line_efficiency_1e-9_per_cm_per_sr": 5400, "total_efficiency_1e-9_per_cm_per_sr": 16000, "lines": [{"frequency_cm-1": 57, "symmetry": "E", "area_percent_of_strongest": 94, "kinetic_energy_and_motion": "Te 73%, In 18%"}, {"frequency_cm-1": 66, "symmetry": "B", "area_percent_of_strongest": 11, "kinetic_energy_and_motion": "Te 45%, In 32%, Zn 23%"}, {"frequency_cm-1": 75, "symmetry": "E", "area_percent_of_strongest": 2, "kinetic_energy_and_motion": "Te 64%, Zn 18%"}, {"frequency_cm-1": 97, "symmetry": "B", "area_percent_of_strongest": 4, "kinetic_energy_and_motion": "Te 91%"}, {"frequency_cm-1": 103, "symmetry": "A", "area_percent_of_strongest": 100, "kinetic_energy_and_motion": "Te 100%"}, {"frequency_cm-1": 130, "symmetry": "A", "area_percent_of_strongest": 50, "kinetic_energy_and_motion": "Te 100%"}, {"frequency_cm-1": 143, "symmetry": "A", "area_percent_of_strongest": 11, "kinetic_energy_and_motion": "Te 100%"}, {"frequency_cm-1": 161, "symmetry": "E", "area_percent_of_strongest": 2, "kinetic_energy_and_motion": "Zn 53%, Te 33%; stretches Zn–Te"}, {"frequency_cm-1": 167, "symmetry": "E", "area_percent_of_strongest": 8, "kinetic_energy_and_motion": "Te 48%, In 40%"}, {"frequency_cm-1": 177, "symmetry": "B", "area_percent_of_strongest": 3, "kinetic_energy_and_motion": "In 50%, Te 44%"}, {"frequency_cm-1": 185, "symmetry": "B", "area_percent_of_strongest": 3, "kinetic_energy_and_motion": "Zn 61%, Te 39%; stretches Zn–Te"}, {"frequency_cm-1": 274, "symmetry": "B", "area_percent_of_strongest": "<1", "kinetic_energy_and_motion": "Al 88%; stretches Al–Te"}, {"frequency_cm-1": 316, "symmetry": "E", "area_percent_of_strongest": 2, "kinetic_energy_and_motion": "Al 89%; stretches Al–Te"}], "optical_modes_by_where_symmetry_allows_them": {"Raman": "3A", "Raman and infrared": "5B + 5E"}, "mean_electronic_permittivity": 8.03}, "ground_state": {"method": "r²SCAN+rVV10", "program": "dft", "energy_above_hull_meV_per_atom": 0, "magnetic_order": "none"}, "notes_on_the_results": {"notes": ["The line at 57 cm⁻¹ is 94% as strong as the strongest, so a small error could make them change places.", "In the vibration at 103 cm⁻¹, with the largest move of an atom taken as 0.1 Å, the first-order changes of length include +0.04 Å for Al–Te (2.63 Å long), +0.05 Å for Zn–Te (2.65 Å long) and +0.02 Å for In–Te (2.80 Å long).", "With a least direct gap of only 1.56 eV in r²SCAN+rVV10, the Raman strengths are rough, and in our test a gap of 1.2 eV gave ZnO the wrong strongest line. They grow fast as a gap narrows, so any error in the gap shows in them, and a laser of 2.33 eV that is near the real gap, or above it, gives other strengths, by resonance.", "Polar modes are given at their transverse frequencies, with only the Raman area that is scattered within about 15 cm⁻¹ of those. Their longitudinal and oblique waves scatter at other frequencies, up to 327 cm⁻¹, and are left out of the lines, the total and the shares."]}, "run_times": {"this_property": ["r²SCAN+rVV10 finite-difference Γ-point phonons with their ground state (7 atoms, 75 k-points): 45 s on 16 vCPUs (AMD EPYC).", "r²SCAN DFPT permittivity and Born charges with their ground state (7 atoms, 75 k-points, 7×7×7 k-mesh for the density and further k-points of its own for the field's response): 45 s on 16 vCPUs (AMD EPYC).", "r²SCAN DFPT Raman tensors and χ⁽²⁾ with their ground state (7 atoms, 4×4×4 k-mesh, 9×9×9 k-mesh for the density and further k-points of its own for the field's response): 5.4 min on 16 vCPUs (Intel Xeon).", "Together these used 1.8 vCPU-hours."]}}